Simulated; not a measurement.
{"formula": "ZrVO4", "space_group": "I4_1md", "property": "magnetic ordering temperature, exchange couplings and magnons", "method": {"name": "r²SCAN+U (U = 1 eV on V) fit to collinear orders' energies, with a classical Monte Carlo", "program": "The DFT code and UppASD 6.0.2", "known_error": "On oxides and fluorides with a U it was mostly too low, and came within a quarter of the measured ordering temperature for 7 of 9 in our first test but only 1 of 11 in a second, where it gave 0.1 to 2 times the measured one, and it was far too high for a ferromagnetic iodide."}, "notes": ["The couplings are from the energies of collinear orders, with the relaxed crystal held. 13 runs were made, in cells of up to 24 atoms. The k-meshes have 72 to 125 points.", "The magnons are from linear spin-wave theory without anisotropy.", "The Curie–Weiss temperature is much rougher than an ordering temperature, and can have the wrong sign where couplings compete.", "A coupling's neighbours are the number of such pairs that an atom of its first site has, on average.", "With the same couplings, quantum spins S would have mean-field and Curie–Weiss temperatures (S + 1)/S times as large as these classical ones.", "With a U the couplings and magnons may still be too strong. Classical spins order too low, which can hide that in the temperature.", "The remaining notes are on the crystal's structure and ground state.", "r²SCAN+U can choose the wrong magnetic order, or give one to a crystal that really has none.", "A U can give moments to a compound with one d electron that really has none, as it does the metal SrVO₃, and VO₂, whose ions really pair."], "structure": {"cell": {"a": 6.662, "c": 6.137}, "sites": [["Zr", "4a", 0, 0, 0], ["V", "4a", 0, 0, 0.4998], ["O", "8b", 0, 0.1919, 0.2729], ["O", "8b", 0, 0.1971, 0.7344]], "relaxed_in": "r²SCAN+U (U = 1 eV on V)", "starting_structure": "a calculated one from the Alexandria database"}, "values": {"curie_temperature_K": 82, "mean_field_temperature_K": 120, "curie_weiss_temperature_K": 120, "model_keeps_the_order": true, "magnon_bandwidth_meV": 118, "spin_wave_stiffness_meV_Å2": 156, "exchange_stiffness_pJ_per_m": 0.92, "mean_spins_with_what_they_induce_μB": {"V": 1.0}, "chief_couplings": [{"pair": "V–V", "distance_Å": 3.67, "neighbours": 4, "J_meV": 6.77}, {"pair": "V–V", "distance_Å": 5.62, "neighbours": 8, "J_meV": 0.4}, {"pair": "V–V", "distance_Å": 5.68, "neighbours": 4, "J_meV": 0.6}, {"pair": "V–V", "distance_Å": 6.66, "neighbours": 2, "J_meV": -0.77}, {"pair": "V–V", "distance_Å": 6.66, "neighbours": 2, "J_meV": -0.06}]}, "ground_state": {"method": "r²SCAN+U", "program": "dft", "energy_above_hull_meV_per_atom": 104, "magnetic_order": "ferromagnetic"}, "notes_on_the_results": {"notes": ["They are fitted to E = −Σ J e·e over pairs of unit vectors, so a positive J favours parallel spins. There are 6 couplings, out to 6.7 Å, which take in those of longer bonds. Of the couplings, 1 is too small to tell from none, and taken as none. The fit misses the energies by 0.02 meV per spin, where those energies span 29 meV per spin.", "All of one atom's couplings add up to: V +31.0 meV.", "In the model this order is stable against every small turn, so no spiral, canting or other order lies lower.", "The remaining notes are on the crystal's structure and ground state.", "Another structure of this formula, one from Alexandria in space group P2/c, lies 98 meV per atom below the crystal."]}, "run_times": {"this_property": ["r²SCAN+U single point, 3 runs (spin-polarised): from 17 s (12 atoms, 5×5×5 k-mesh) to 44 s (24 atoms, 72 k-points) on 4 vCPUs (Intel Xeon), summing to 88 s.", "r²SCAN+U single point, 10 runs (24 atoms, spin-polarised): from 13 s to 55 s (both of those: 75 k-points) on 16 vCPUs, summing to 4.1 min.", "UppASD, classical Heisenberg Monte Carlo temperature scan with the model's ground state and spin waves (2 spins and 20 couplings per cell, supercells of some thousands of spins): 23 s on 16 vCPUs (AMD EPYC).", "Together these used 77 vCPU-minutes."]}}